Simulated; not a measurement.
{"formula": "Co3Fe(PO4)4", "space_group": "Pm", "property": "piezoelectric response", "method": {"name": "r²SCAN+U (U = 2.3 eV on Co and 2.5 eV on Fe), from the Berry phases and stresses of strained cells, the Born charges and the vibrations at Γ, at 0 K, with those charges from Berry phases, and with the electronic permittivity in HSE06, in its magnetic order", "program": "dft", "known_error": "In our tests of r²SCAN on three crystals like wurtzite, d₃₃ was 2 to 20% from the measured one, and a soft crystal's coefficients, or those whose electrons' and atoms' parts largely cancel, can be much further off; none of those tests was on a magnet."}, "notes": ["Perturbation theory here doesn't take r²SCAN with spin, so the electronic permittivity, on which k² and g rest in part, is HSE06's. In our tests HSE06's electronic permittivity was 5% below the measured one in MnO, and 7 to 25% below PBEsol+U's in four oxides.", "The coefficients are the independent ones of one domain, in Voigt's notation, with x along a and y in the plane of a and b. e is for a held strain, and d for a free crystal. Both change sign in the inverted crystal.", "The remaining notes are on the crystal's structure and ground state.", "In our tests on oxides, the gap in r²SCAN with a U missed measured ones by 0.5 eV on average, and was about as often too wide as too narrow.", "r²SCAN+U can choose the wrong magnetic order, or give one to a crystal that really has none."], "caution": "The crystal's structure or ground state is in some doubt; see the notes after the results.", "structure": {"cell": {"a": 4.801, "b": 5.819, "c": 9.661, "beta": 90.58}, "sites": [["Co", "1a", 0, 0, 0], ["Co", "1a", 0.403, 0, 0.503], ["Co", "1b", 0.4965, 0.5, 0.9616], ["Fe", "1b", 0.8954, 0.5, 0.4597], ["P", "1a", 0.5581, 0, 0.8251], ["P", "1a", 0.8469, 0, 0.3236], ["P", "1b", 0.0639, 0.5, 0.1368], ["P", "1b", 0.3376, 0.5, 0.6406], ["O", "1a", 0.1598, 0, 0.353], ["O", "1a", 0.2457, 0, 0.8523], ["O", "1a", 0.5996, 0, 0.668], ["O", "1a", 0.8007, 0, 0.1673], ["O", "1b", 0.1105, 0.5, 0.2921], ["O", "1b", 0.2898, 0.5, 0.7969], ["O", "1b", 0.6467, 0.5, 0.6132], ["O", "1b", 0.7503, 0.5, 0.1073], ["O", "2c", 0.2129, 0.2933, 0.0666], ["O", "2c", 0.1849, 0.2945, 0.5693], ["O", "2c", 0.7108, 0.2063, 0.8935], ["O", "2c", 0.6979, 0.2059, 0.3947]], "relaxed_in": "r²SCAN+U (U = 2.3 eV on Co and 2.5 eV on Fe)", "starting_structure": "a calculated one from the Materials Project"}, "values": {"largest_longitudinal_e_C_per_m2": 0.41, "largest_longitudinal_d_pC_per_N": 3.3, "largest_shear_d_pC_per_N": 5.6, "size_of_hydrostatic_d_pC_per_N": 1.5, "largest_longitudinal_g_mV_m_per_N": 26.6, "largest_thickness_coupling_k2_percent": 0.8, "largest_shear_thickness_coupling_k2_percent": 1.2, "largest_clamped_film_e31f_C_per_m2": 0.3, "largest_harvesting_figure_GPa": 0.73, "e_C_per_m2": {"e11": 0.15, "e12": 0.0, "e13": 0.01, "e15": 0.08, "e24": -0.1, "e26": -0.06, "e31": -0.14, "e32": 0.07, "e33": 0.37, "e35": 0.14}, "d_pC_per_N": {"d11": 1.2, "d12": 0.0, "d13": -0.3, "d15": 1.6, "d24": -1.8, "d26": -1.3, "d31": -2.4, "d32": 0.6, "d33": 3.1, "d35": 2.8}, "elastic_constants_GPa": {"C11": 143, "C12": 5.4, "C13": 66.9, "C22": 121, "C23": 1.5, "C33": 177, "C44": 57.1, "C55": 53.3, "C66": 47.8, "C15": -1.9, "C25": -0.6, "C35": -3.7, "C46": -1.2}}, "ground_state": {"method": "r²SCAN+U", "program": "dft", "energy_above_hull_meV_per_atom": 44, "magnetic_order": "ferrimagnetic", "kind_of_order_is_decided_in_this_method": false}, "notes_on_the_results": {"notes": ["The longitudinal e is largest in size along (x, y, z) = (0.25, 0.00, 0.97), at +0.41 C/m². Of that, +0.09 comes from the electrons with the atoms held, and +0.32 from the atoms' shifts, to which the vibration at 318 cm⁻¹ (79% O, by kinetic energy) gives +0.56.", "A plate's most nearly longitudinal thickness vibration has a coupling k² of up to 0.8%, with the plate's normal along (x, y, z) = (0.30, 0.00, 0.95). Along it, the static permittivity with the cell held is 13.8, and the stiffness against stretching is 172 GPa. A shear thickness vibration's k² is up to 1.2%, with the normal along (x, y, z) = (−0.54, 0.00, 0.84). Its motion is along (x, y, z) = (0.86, 0.00, 0.51), with an e of 0.26 C/m² in size and a stiffness at zero field of 46.8 GPa. The static permittivity along that normal is 12.9.", "In a film that its substrate holds in the plane, the transverse coefficient e₃₁,f, which is the charge on its faces for a stretch in the plane, is up to 0.30 C/m² in size, with the film's normal along (x, y, z) = (0.20, 0.00, 0.98). With that normal, e₃₁,f is −0.30 C/m² for a stretch along (x, y, z) = (0.98, 0.00, −0.20), against +0.06 for one across that. Of the −0.30, −0.09 comes from the electrons with the atoms held, and −0.21 from the atoms' shifts, to which the vibration at 305 cm⁻¹ (67% O, 17% P and 15% Co, by kinetic energy) gives −0.40. The harvesting figure e₃₁,f²/ε is up to 0.73 GPa, with the normal along (x, y, z) = (0.21, 0.00, 0.98), where the film's relative permittivity is 14.0.", "In size, the largest longitudinal d is 3.3 pC/N, along (x, y, z) = (0.21, 0.00, 0.98). The largest voltage coefficient g of a plate with electrodes on its faces, which is d over the free crystal's permittivity, both along its normal, is 26.6 mV m/N, along (x, y, z) = (0.23, 0.00, 0.97). The largest shear coefficient of any cut is 5.6 pC/N in size, with the field along (x, y, z) = (−0.51, 0.00, 0.86), and the shear in a plane that contains the field. The hydrostatic coefficient, which is the polarisation that an equal pressure on all sides gives, is 1.5 pC/N in size.", "For comparison, the crystal was relaxed again and calculated wholly in PBEsol, with a U of 3.32 eV on Co and 3.5 eV on Fe. Its volume there is 1.0% larger. Its gap on the k-mesh is then 1.14 eV. That gives a largest longitudinal e of 0.40 C/m² and d of 3.5 pC/N. That relaxation, and any run in PBEsol with phonons or Berry phases, count in this record's times, but not in its values.", "The remaining notes are on the crystal's structure and ground state.", "The magnetic order is undecided, since the lowest states are too close to rank with confidence."]}, "run_times": {"this_property": ["r²SCAN+U finite-difference Γ-point phonons with their ground state (24 atoms, 60 k-points, spin-polarised): 16 min on 16 vCPUs (AMD EPYC).", "r²SCAN+U single point with Berry-phase polarisation, 98 runs (24 atoms, spin-polarised): from 13 s to 82 s (both of those: 90 k-points) on 16 vCPUs, summing to 48 min.", "HSE06 single point (24 atoms, 18 k-points, spin-polarised): 4.2 min on 16 vCPUs (AMD EPYC).", "HSE06 DFPT permittivity and Born charges with their ground state (24 atoms, 18 k-points, further k-points of its own for the field's response, spin-polarised): 3.1 min on 32 vCPUs (AMD EPYC).", "PBEsol+U single point, 4 runs (24 atoms, spin-polarised): from 12 s (24 k-points, light settings) to 18 s (36 k-points) on 4 vCPUs (AMD EPYC), summing to 59 s.", "PBEsol+U single point (24 atoms, 144 k-points, spin-polarised): 15 s on 16 vCPUs (AMD EPYC).", "PBEsol+U search for the lowest filling of the orbitals, 2 runs (24 atoms, 12 k-points, spin-polarised, light settings): 19 to 33 s each on 4 vCPUs (AMD EPYC).", "PBEsol+U relaxation (24 atoms, 36 k-points, spin-polarised, 7 steps): 21 s on 16 vCPUs (Intel Xeon).", "PBEsol+U single point with band energies, 2 runs (24 atoms, 144 k-points, spin-polarised): 83 s (bands at 40 k-points) and 89 s (bands at 95 k-points) on 16 vCPUs (Intel Xeon).", "PBEsol+U DFPT Γ-point phonons, permittivity and Born charges with their ground state (24 atoms, 80 k-points, further k-points of its own for the field's response, spin-polarised): 6.7 min on 16 vCPUs (Intel Xeon).", "PBEsol+U single point with Berry-phase polarisation, 9 runs (24 atoms, 168 k-points, spin-polarised): 21 to 34 s each on 16 vCPUs, summing to 4.2 min.", "Together these used 24 vCPU-hours."]}}